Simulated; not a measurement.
{"series": "Core levels after adsorption of the methylaluminium chlorides on Ir(111), with a quarter layer of O in fcc hollows (2×2)", "what_changes": "the number of Cl", "about": "These values are gathered from the members' own records, and the series may have further members that aren't given here. A pair of members is compared in the methods that have both. The methods disagree on it if two put it in opposite orders, each by more than any stated margin, and it's otherwise too close to tell if one is within that margin. Signs are counted likewise. A percentage is null where the mean size is within the margin. Agreement between methods doesn't show that they're right.", "quantities": [{"quantity": "Al 2p3/2 binding energy from the Fermi level, in eV", "methods_and_checks": ["Plane-wave PAW DFT in VASP 6.6.1, as the difference of total energies with and without a core hole, corrected on a surface for the hole's periodic images. Each functional takes the same structure, which r²SCAN+rVV10 in our DFT code relaxed, mostly from a learned potential's proposal. Each element's binding energies are tied to one measured line, so the functionals' agreement on their size shows little, and it's their changes between members that test them. The runs have a frozen core, and on our test molecules r²SCAN's 2p shifts of Al, Si, P and S were on average 6 to 7% larger than all-electron PySCF's, by up to 0.6 eV, and some metals' were off by as large a share or more. A small shift whose initial- and final-state parts nearly cancel can be off by a larger one. A member with unlike atoms of an element gives the sort that its note names. Unless the quantity names an element, that atom can be of another element from one member to the next, as the one that binds comes first. Outside metals each face has its own zero, its vacuum level, so a change of binding energy between faces includes that of their potentials, and spectra wouldn't show it as it stands. Members can differ in their site and coverage, and their own records have the known errors."], "members": [{"member": "AlMe2Cl", "note": "2p3/2 of Al in AlMe2Cl, bonded to 2 C and Cl, and to O of the surface; its sort is unchecked against measurements", "r²SCAN": 72.58, "RPBE": 72.67, "PBEsol": 72.52}, {"member": "AlMeCl2", "note": "2p3/2 of Al in AlMeCl2, bonded to C and 2 Cl, and to O of the surface; its sort is unchecked against measurements", "r²SCAN": 73.38, "RPBE": 73.43, "PBEsol": 73.28}, {"member": "AlCl3", "note": "2p3/2 of Al in AlCl3, bonded to 3 Cl, and to O of the surface; its sort is unchecked against measurements", "r²SCAN": 74.09, "RPBE": 74.07, "PBEsol": 73.9}], "agreement": {"margin": 0.1, "all methods": {"on_each_member's_sign": {"agree": 3, "disagree": 0}, "on_each_pair's_order": {"agree": 3, "disagree": 0}}, "RPBE against r²SCAN": {"on_each_member's_sign": {"agree": 3, "disagree": 0}, "on_each_pair's_order": {"agree": 3, "disagree": 0}, "mean_difference": 0.04, "mean_absolute_difference_as_percent_of_the_mean_size": 0.1, "mean_absolute_difference_in_changes_between_members_as_percent_of_their_mean_size": 7.3}, "PBEsol against r²SCAN": {"on_each_member's_sign": {"agree": 3, "disagree": 0}, "on_each_pair's_order": {"agree": 3, "disagree": 0}, "mean_difference": -0.117, "mean_absolute_difference_as_percent_of_the_mean_size": 0.2, "mean_absolute_difference_in_changes_between_members_as_percent_of_their_mean_size": 8.6}}}, {"quantity": "shift of the named atom's line from the free molecule's, in eV", "methods_and_checks": ["Plane-wave PAW DFT in VASP 6.6.1, as the difference of total energies with and without a core hole, corrected on a surface for the hole's periodic images. Each functional takes the same structure, which r²SCAN+rVV10 in our DFT code relaxed, mostly from a learned potential's proposal. Each element's binding energies are tied to one measured line, so the functionals' agreement on their size shows little, and it's their changes between members that test them. The runs have a frozen core, and on our test molecules r²SCAN's 2p shifts of Al, Si, P and S were on average 6 to 7% larger than all-electron PySCF's, by up to 0.6 eV, and some metals' were off by as large a share or more. A small shift whose initial- and final-state parts nearly cancel can be off by a larger one. A member with unlike atoms of an element gives the sort that its note names. Unless the quantity names an element, that atom can be of another element from one member to the next, as the one that binds comes first. Outside metals each face has its own zero, its vacuum level, so a change of binding energy between faces includes that of their potentials, and spectra wouldn't show it as it stands. Members can differ in their site and coverage, and their own records have the known errors."], "members": [{"member": "AlMe2Cl", "note": "2p3/2 of Al in AlMe2Cl, bonded to 2 C and Cl, and to O of the surface; counted from free AlMe2Cl's Al bonded to 2 C and Cl; its sort is unchecked against measurements", "r²SCAN": -2.17, "RPBE": -2.2, "PBEsol": -2.11}, {"member": "AlMeCl2", "note": "2p3/2 of Al in AlMeCl2, bonded to C and 2 Cl, and to O of the surface; counted from free AlMeCl2's Al bonded to C and 2 Cl; its sort is unchecked against measurements", "r²SCAN": -2.45, "RPBE": -2.46, "PBEsol": -2.37}, {"member": "AlCl3", "note": "2p3/2 of Al in AlCl3, bonded to 3 Cl, and to O of the surface; counted from free AlCl3's Al bonded to 3 Cl; its sort is unchecked against measurements", "r²SCAN": -2.84, "RPBE": -2.85, "PBEsol": -2.77}], "agreement": {"margin": 0.1, "all methods": {"on_each_member's_sign": {"agree": 3, "disagree": 0}, "on_each_pair's_order": {"agree": 3, "disagree": 0}}, "RPBE against r²SCAN": {"on_each_member's_sign": {"agree": 3, "disagree": 0}, "on_each_pair's_order": {"agree": 3, "disagree": 0}, "mean_difference": -0.0167, "mean_absolute_difference_as_percent_of_the_mean_size": 0.7, "mean_absolute_difference_in_changes_between_members_as_percent_of_their_mean_size": 3.0}, "PBEsol against r²SCAN": {"on_each_member's_sign": {"agree": 3, "disagree": 0}, "on_each_pair's_order": {"agree": 3, "disagree": 0}, "mean_difference": 0.07, "mean_absolute_difference_as_percent_of_the_mean_size": 2.8, "mean_absolute_difference_in_changes_between_members_as_percent_of_their_mean_size": 3.0}}}, {"quantity": "Cl 2p3/2 binding energy from the Fermi level, in eV", "methods_and_checks": ["Plane-wave PAW DFT in VASP 6.6.1, as the difference of total energies with and without a core hole, corrected on a surface for the hole's periodic images. Each functional takes the same structure, which r²SCAN+rVV10 in our DFT code relaxed, mostly from a learned potential's proposal. Each element's binding energies are tied to one measured line, so the functionals' agreement on their size shows little, and it's their changes between members that test them. The runs have a frozen core, and on our test molecules r²SCAN's 2p shifts of Al, Si, P and S were on average 6 to 7% larger than all-electron PySCF's, by up to 0.6 eV, and some metals' were off by as large a share or more. A small shift whose initial- and final-state parts nearly cancel can be off by a larger one. A member with unlike atoms of an element gives the sort that its note names. Unless the quantity names an element, that atom can be of another element from one member to the next, as the one that binds comes first. Outside metals each face has its own zero, its vacuum level, so a change of binding energy between faces includes that of their potentials, and spectra wouldn't show it as it stands. Members can differ in their site and coverage, and their own records have the known errors."], "members": [{"member": "AlMe2Cl", "note": "2p3/2 of Cl in AlMe2Cl, bonded to Al, and to Ir of the surface; its sort is unchecked against measurements", "r²SCAN": 198.17, "RPBE": 198.26, "PBEsol": 198.26}, {"member": "AlMeCl2", "note": "2p3/2 of Cl in AlMeCl2, bonded to Al, and to Ir of the surface; its sort is unchecked against measurements", "r²SCAN": 198.37, "RPBE": 198.46, "PBEsol": 198.45}, {"member": "AlCl3", "note": "2p3/2 of Cl in AlCl3, bonded to Al, and to Ir of the surface; its sort is unchecked against measurements", "r²SCAN": 198.49, "RPBE": 198.57, "PBEsol": 198.57}], "agreement": {"margin": 0.1, "all methods": {"on_each_member's_sign": {"agree": 3, "disagree": 0}, "on_each_pair's_order": {"agree": 3, "disagree": 0}}, "RPBE against r²SCAN": {"on_each_member's_sign": {"agree": 3, "disagree": 0}, "on_each_pair's_order": {"agree": 3, "disagree": 0}, "mean_difference": 0.0867, "mean_absolute_difference_as_percent_of_the_mean_size": 0.0, "mean_absolute_difference_in_changes_between_members_as_percent_of_their_mean_size": 3.1}, "PBEsol against r²SCAN": {"on_each_member's_sign": {"agree": 3, "disagree": 0}, "on_each_pair's_order": {"agree": 3, "disagree": 0}, "mean_difference": 0.0833, "mean_absolute_difference_as_percent_of_the_mean_size": 0.0, "mean_absolute_difference_in_changes_between_members_as_percent_of_their_mean_size": 3.1}}}, {"quantity": "C 1s binding energy from the Fermi level, in eV", "methods_and_checks": ["Plane-wave PAW DFT in VASP 6.6.1, as the difference of total energies with and without a core hole, corrected on a surface for the hole's periodic images. Each functional takes the same structure, which r²SCAN+rVV10 in our DFT code relaxed, mostly from a learned potential's proposal. Each element's binding energies are tied to one measured line, so the functionals' agreement on their size shows little, and it's their changes between members that test them. The runs have a frozen core, and on our test molecules r²SCAN's 2p shifts of Al, Si, P and S were on average 6 to 7% larger than all-electron PySCF's, by up to 0.6 eV, and some metals' were off by as large a share or more. A small shift whose initial- and final-state parts nearly cancel can be off by a larger one. A member with unlike atoms of an element gives the sort that its note names. Unless the quantity names an element, that atom can be of another element from one member to the next, as the one that binds comes first. Outside metals each face has its own zero, its vacuum level, so a change of binding energy between faces includes that of their potentials, and spectra wouldn't show it as it stands. Members can differ in their site and coverage, and their own records have the known errors."], "members": [{"member": "AlMe2Cl", "note": "1s of C in AlMe2Cl, bonded to 3 H and Al; its sort is unchecked against measurements", "r²SCAN": 282.44, "RPBE": 282.63, "PBEsol": 282.56}, {"member": "AlMeCl2", "note": "1s of C in AlMeCl2, bonded to 3 H and Al; its sort is unchecked against measurements", "r²SCAN": 282.72, "RPBE": 282.94, "PBEsol": 282.87}], "agreement": {"margin": 0.1, "all methods": {"on_each_member's_sign": {"agree": 2, "disagree": 0}, "on_each_pair's_order": {"agree": 1, "disagree": 0}}, "RPBE against r²SCAN": {"on_each_member's_sign": {"agree": 2, "disagree": 0}, "on_each_pair's_order": {"agree": 1, "disagree": 0}, "mean_difference": 0.205, "mean_absolute_difference_as_percent_of_the_mean_size": 0.1, "mean_absolute_difference_in_changes_between_members_as_percent_of_their_mean_size": 10.7}, "PBEsol against r²SCAN": {"on_each_member's_sign": {"agree": 2, "disagree": 0}, "on_each_pair's_order": {"agree": 1, "disagree": 0}, "mean_difference": 0.135, "mean_absolute_difference_as_percent_of_the_mean_size": 0.0, "mean_absolute_difference_in_changes_between_members_as_percent_of_their_mean_size": 10.7}}}, {"quantity": "shift from the substrate's own line, of a surface atom that the species has changed, in eV", "methods_and_checks": ["Plane-wave PAW DFT in VASP 6.6.1, as the difference of total energies with and without a core hole, corrected on a surface for the hole's periodic images. Each functional takes the same structure, which r²SCAN+rVV10 in our DFT code relaxed, mostly from a learned potential's proposal. Each element's binding energies are tied to one measured line, so the functionals' agreement on their size shows little, and it's their changes between members that test them. The runs have a frozen core, and on our test molecules r²SCAN's 2p shifts of Al, Si, P and S were on average 6 to 7% larger than all-electron PySCF's, by up to 0.6 eV, and some metals' were off by as large a share or more. A small shift whose initial- and final-state parts nearly cancel can be off by a larger one. A member with unlike atoms of an element gives the sort that its note names. Unless the quantity names an element, that atom can be of another element from one member to the next, as the one that binds comes first. Outside metals each face has its own zero, its vacuum level, so a change of binding energy between faces includes that of their potentials, and spectra wouldn't show it as it stands. Members can differ in their site and coverage, and their own records have the known errors."], "members": [{"member": "AlMe2Cl", "note": "4f7/2 of surface Ir bonded to 9 Ir, and to Cl of the species; its sort is unchecked against measurements", "r²SCAN": -0.35, "RPBE": -0.34, "PBEsol": -0.32}, {"member": "AlMeCl2", "note": "4f7/2 of surface Ir bonded to 9 Ir, and to Cl of the species; its sort is unchecked against measurements", "r²SCAN": -0.37, "RPBE": -0.36, "PBEsol": -0.34}, {"member": "AlCl3", "note": "4f7/2 of surface Ir bonded to 9 Ir, and to Cl of the species; its sort is unchecked against measurements", "r²SCAN": -0.37, "RPBE": -0.37, "PBEsol": -0.35}], "agreement": {"margin": 0.1, "all methods": {"on_each_member's_sign": {"agree": 3, "disagree": 0}, "on_each_pair's_order": {"agree": 0, "disagree": 0, "too_close_to_tell": 3}}, "RPBE against r²SCAN": {"on_each_member's_sign": {"agree": 3, "disagree": 0}, "on_each_pair's_order": {"agree": 0, "disagree": 0, "too_close_to_tell": 3}, "mean_difference": 0.00667, "mean_absolute_difference_as_percent_of_the_mean_size": 1.8, "mean_absolute_difference_in_changes_between_members_as_percent_of_their_mean_size": null}, "PBEsol against r²SCAN": {"on_each_member's_sign": {"agree": 3, "disagree": 0}, "on_each_pair's_order": {"agree": 0, "disagree": 0, "too_close_to_tell": 3}, "mean_difference": 0.0267, "mean_absolute_difference_as_percent_of_the_mean_size": 7.3, "mean_absolute_difference_in_changes_between_members_as_percent_of_their_mean_size": null}}}]}